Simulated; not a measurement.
{"formula": "Ba2WO3F4", "space_group": "Cc", "property": "point defect", "of": {"defect": "O vacancy", "site": ["O", "4a", 0.0583, 0.4077, 0.1783]}, "method": {"name": "r²SCAN supercell at one k-point, searched from several starting structures in PBEsol, corrected for its size, and set against HSE06's band edges", "program": "VASP 6.6.1, with our DFT code for the band edges and the permittivity, our DFT code for the search for higher spins, and pydefect 0.10.1 for the correction", "known_error": "Seven anion vacancies' levels were 0.6 eV from measured ones on average; formation energies were 0.5 eV off for Schottky and Frenkel pairs, nearly all in halides, and a like calculation of neutral oxygen vacancies was 0.8 eV off."}, "notes": ["Only the nearest neighbours are listed, so longer bonds may be left out. In such a compound of W, HSE06's gap may be too wide as well as too narrow, and the levels' depths err with it. The edges' error also passes into the formation energies of charged states, and of those with a shallow or localised carrier.", "The remaining notes are on the crystal's structure and ground state.", "In a wide-gap oxide of Ti, V, Nb, Ta, Mo or W, the gap in r²SCAN is typically 0 to 15% below the measured edge of absorption, by our tests.", "With spin–orbit coupling a gap in r²SCAN is usually too narrow, so it needn't be nearer the real one than the gap without."], "caution": "Some of these results are doubtful; see the notes after them.", "structure": {"cell": {"a": 11.481, "b": 9.438, "c": 7.186, "beta": 126.06}, "sites": [["Ba", "4a", 0, 0.1181, 0], ["Ba", "4a", 0.2076, 0.3246, 0.6716], ["W", "4a", 0.3827, 0.031, 0.5483], ["O", "4a", 0.0583, 0.4077, 0.1783], ["O", "4a", 0.2833, 0.1835, 0.3929], ["O", "4a", 0.3674, 0.0607, 0.7919], ["F", "4a", 0.0022, 0.1507, 0.3785], ["F", "4a", 0.1886, 0.0834, 0.893], ["F", "4a", 0.32, 0.4628, 0.0567], ["F", "4a", 0.4619, 0.1664, 0.1905]], "relaxed_in": "r²SCAN", "starting_structure": "a calculated one from the Materials Project"}, "values": {"host_band_gap_eV": 5.29, "stable_charges": [2, 1, 0], "further_charges_may_be_stable": true, "transition_levels": [{"charges": "+2/+1", "above_valence_band_eV": 3.66, "below_conduction_band_eV": 1.63}, {"charges": "+1/0", "above_valence_band_eV": 4.74, "below_conduction_band_eV": 0.56}], "formation_energy_with_fermi_level_at_valence_band_top_eV": {"+2": -6.0, "+1": -2.34, "0": 2.39}, "formation_energy_with_fermi_level_in_mid_gap_eV": -0.71, "growth_for_these_energies": {"favours_the_defect": "most", "chemical_potentials_from_elements_at_0_K_eV": {"O": -3.15}, "in_equilibrium_with": ["elemental W", "solid BaF₂ from the Materials Project"]}, "opposite_growth": {"chemical_potentials_from_elements_at_0_K_eV": {"O": -1.1}, "in_equilibrium_with": ["O₂ gas at 1000 K and 1 bar"], "adds_to_formation_energy_eV": 2.06}, "unpaired_electrons": {"+2": 0, "+1": 1, "0": null}, "capture_of_a_carrier": {"charge_before": 1, "captures": "hole", "zero_phonon_line_eV": 3.66, "relaxation_energy_eV": 1.31, "mean_phonon_energy_meV": 80, "huang_rhys_factor": null, "classical_barrier_to_nonradiative_capture_eV": null, "emission_peak_if_radiative_eV": 2.35, "emission_width_at_300_K_eV": 0.8}}, "ground_state": {"method": "r²SCAN", "program": "our DFT code", "energy_above_hull_meV_per_atom": 0, "magnetic_order": "none"}, "notes_on_the_results": {"notes": ["Charges from +2 to 0 were calculated, in a supercell of 80 atoms whose images lie 11.5 Å apart. There, at one mean-value k-point, away from Γ, VASP relaxed seven defect structures with PBEsol, and then, with r²SCAN, the best at each charge that the defect held. A relaxation stops, often at its first step in the second functional, once it is predicted to gain under 4 meV more in the first or 8 meV in the second, and that gain is counted. One that runs out of steps may have up to 50 meV left. The size correction (after Kumagai and Oba) uses a static permittivity of 10.4 to 19.5 by axis. Of three sites it is on the one that is lowest at a charge of +2, by 0.12 and 0.48 eV in PBEsol. Its other charges were started only there, and on another site its levels may differ.", "Aligned by the mean electrostatic potential, HSE06's valence-band top lies 0.73 eV below r²SCAN's, and its conduction-band bottom 0.43 eV above r²SCAN's, whose gap is 4.13 eV with the supercell's settings. These values leave out spin–orbit coupling, which narrows the ground state's gap by 0.11 eV. Unless it is said below, a deep level stays put while those edges move, so its depth changes by that edge's shift.", "At a charge of +2, one F atom nearby moves 2.7 Å, into the empty site, and then has 1 W at 1.91 Å. At a charge of +1, with one unpaired electron and 74% of the atoms' spin on one W, one F atom nearby moves 2.7 Å, into the empty site, and then has 1 W at 1.95 Å. At a charge of 0, one F atom nearby moves 2.7 Å, into the empty site, and then has 1 W at 1.98 Å and 1 Ba at 2.89 Å.", "Where a closed shell's last filled and first empty orbitals lay close in energy and were at least partly localised, our DFT code relaxed it in r²SCAN both without spin and as a triplet. For the charge of 0, where they lay 0.10 eV apart, the triplet puts an electron into the conduction band, and so isn't counted as a state of the defect; its total energy is 0.07 eV lower than the closed shell's. With the true, wider gap the defect might hold such a triplet, so the spin at 0 is unsure in r²SCAN. No state with opposed spins and no net moment was sought.", "At a charge of +1 the defect can capture a hole from the valence-band top, which frees 3.66 eV. The atoms then move, by 2.8 amu^½ Å in mass-weighted distance, and give 1.31 eV to phonons, so the emission peaks at 2.35 eV. Of that relaxation, 0.50 eV is the correction for the cell's size, mostly for the ions' polarisation beyond it. The motion and its forces are only those within the cell. By the forces that set off that motion, the phonons' mean energy is 80 meV. That makes the band 0.76 eV wide at half its height in the cold, and 0.80 eV at 300 K. The classical barrier to capture and the Huang–Rhys factor are too sensitive to the small forces that were left on the initial structure to be given. Any error in HSE06's gap passes into these energies. Stiff modes rule the phonons' mean energy, so a Huang–Rhys factor made from it would be a lower bound. The hole is taken from its band's edge, though by this method it first traps itself in this crystal, by 1.47 eV, which would lower the zero-phonon line by as much. In our tests in GaN, this method's emission peaks were 0.15 to 0.9 eV too low.", "No run was made at a negative charge, since the search stops where PBEsol shows no level of the defect's own for more electrons, so such a state isn't ruled out.", "With the Fermi level at the conduction-band bottom, F on O's site and a distant vacancy of F together may cost less, so there this vacancy may turn into such a pair.", "F₂ and O₂ are taken as no richer than at 1000 K and 1 bar, and all else is at 0 K. With the Fermi level less than 3.00 eV above the valence-band top its energy is below zero, so it would form until it had pushed the Fermi level back."]}, "run_times": {"this_property": ["Our DFT code, r²SCAN single point (20 atoms, 32 k-points): 19 s on 4 vCPUs (Intel Xeon).", "Our DFT code, HSE06 single point with band energies (20 atoms, 18 k-points, bands at 2 k-points): 53 s on 16 vCPUs (AMD EPYC).", "Our DFT code, r²SCAN single point with band energies (20 atoms, 60 k-points, bands at 4 k-points): 28 s on 4 vCPUs (Intel Xeon).", "Our DFT code, r²SCAN DFPT Γ-point phonons, permittivity and Born charges with their ground state (20 atoms, 32 k-points, further k-points of its own for the field's response): 57 s on 16 vCPUs (AMD EPYC).", "pydefect, finite-size charge corrections, 9 runs: 2 to 4 s each on 4 vCPUs, summing to 21 s.", "Our DFT code, r²SCAN relaxation of a supercell's atoms, to compare its spins, 2 runs (79 atoms, 1 k-point): 2.0 min (3 steps) and 16 min (spin-polarised, 10 steps) on 4 vCPUs (Intel Xeon).", "Its runs, timed or not, include those on the perfect crystal, and any on an element, but not those behind its hull of competing phases."]}}